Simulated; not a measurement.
{"formula": "Fe3O4", "space_group": "Fd-3m", "property": "sound speeds, the Debye temperature, and rough estimates of the thermal conductivity", "method": {"name": "Christoffel's equation for sound, starting from the crystal as relaxed in LDA", "program": "dft", "run_in": "LDA", "by_quantity": ["Debye temperature, longitudinal speed of sound, transverse speed of sound: LDA, from the elastic constants"], "in_general": "The elastic constants, from strained cells in the ground state's own method, give the speeds and the Debye temperature. Cahill's model gives the conductivity of a glass, and Slack's formula a rough one for the crystal, with no scattering calculated and the anharmonicity guessed from Poisson's ratio. In our test on 51 measured crystals, with r²SCAN's elastic constants, Slack's was typically off by a factor of 2.6, either way. The ground state's own program gives the stresses. Our own scripts fit the elastic constants to them, and apply the published formulas.", "caveats": ["The ground state's runs didn't search the filling of the open d or f shell, so a state of lower energy, perhaps with a gap, may have been missed."]}, "values": {"longitudinal_sound_speed_of_a_polycrystal_in_km/s": 6.34, "shear_sound_speed_of_a_polycrystal_in_km/s": 3.06, "Debye_mean_of_the_sound_speeds_in_km/s": 3.43, "highest_sound_speed_in_any_direction_in_km/s": 6.51, "lowest_sound_speed_in_any_direction_in_km/s": 2.71, "acoustic_impedance_of_a_polycrystal_in_MRayl": 36.5, "Debye_temperature_from_the_elastic_constants_in_K": 482, "least_lattice_thermal_conductivity_at_300_K_by_Cahill's_model_in_W/(m_K)": 1.26, "lattice_thermal_conductivity_at_300_K_by_Slack's_formula_in_W/(m_K)": null}, "structure": {"origin_choice": 2, "cell": {"a": 8.114}, "sites": [["Fe", "8a", 0.125, 0.125, 0.125], ["Fe", "16d", 0.5, 0.5, 0.5], ["O", "32e", 0.2546, 0.2546, 0.2546]], "relaxed_in": "LDA", "starting_structure": "a measured one from the Crystallography Open Database"}, "notes_on_the_results": {"notes": ["Sound, from the elastic constants by the DFT code's LDA: in a polycrystal 6.34 km/s lengthwise and 3.06 in shear, from a bulk modulus of 159 GPa, a shear modulus of 53.9 GPa and a density of 5.76 g/cm³. Its acoustic impedance is 36.5 MRayl.", "The three waves' speeds in km/s are 6.13, 3.32 and 3.32 along a. Over all directions they range from 2.71 to 6.51.", "Debye temperature: 482 K, from a mean speed of 3.43 km/s, which is over the single crystal's directions and weights the slowest waves most.", "Cahill's model gives 1.26 W/(m K) at 300 K for the conductivity that its lattice would have as a glass, which is roughly the least that it could have.", "In LDA it is a metal, whose electrons carry and scatter heat, so Slack's estimate is left out."]}, "run_times": {"this_calculation": ["LDA relaxation in a fixed cell for the elastic constants, 3 runs (14 atoms, 12×12×12 k-mesh, spin-polarised): from 23 s (2 steps) to 2.2 min (4 steps) on 16 vCPUs, summing to 4.6 min."]}}